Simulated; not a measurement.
{"formula": "Ba3Bi2WO9", "space_group": "P-3c1", "property": "orbital make-up of the electronic states", "method": {"name": "r²SCAN, with Löwdin's projections of the states", "program": "our DFT code", "known_error": "In our tests on 61 crystals, our DFT code and VASP agreed within 0.05 eV on a centre and 1 point on a share nine times in ten, but another choice of orbitals often changes a share by 10 to 60% of itself, and typically moves a centre by 0.1 eV, or by 0.3 for an early metal's d and 0.7 for a metal's p."}, "notes": ["Our DFT code projects the states on free atoms' orbitals, made orthogonal by Löwdin's method, and our own script averages over energy, so counts and shares are approximate.", "A shell's centre is the mean energy of the middle 80% of its filled states, over all its element's atoms, and its marks are the means around their 10% and 90% points. Its count includes its share of the bonds, so a formally empty shell has one too.", "What a shell has below the lowest energy that is counted, as in the 2s bands of N, O and F, is left out, so its count can be short.", "Energies are from the valence-band top, and states are counted down to −12 eV, or −17 for Ba 5p and Bi 6s. A shell may have gaps between its marks, so its centre is a mean and needn't be a level. Weight in a distant band can pull a mark far out, and the centre too.", "The shares of the highest filled and the lowest empty state are means over any states that are degenerate with them. Those within 0.3 eV can differ, since a flatter band nearby can outweigh that state.", "The rest of the states lies in shells that aren't named, such as most elements' outer s, or in no orbital, as between the atoms. Most metals' empty p shells aren't projected on, so their neighbours' counts and shares take in part of that weight.", "The empty d shell of Ba is projected on for the shares, and not for the counts.", "The d shell of Ba is wide enough to take in part of the neighbours' states, so its weight in the filled states can be too high.", "These states are calculated without spin–orbit coupling, which would split Ba 5p, Bi 6p and W 5d.", "The remaining notes are on the crystal's structure and ground state.", "With spin–orbit coupling a gap in r²SCAN is usually too narrow, so it needn't be nearer the real one than the gap without."], "values": {"filled_shells": {"Ba 5p": {"electrons_per_atom": 5.9, "centre_eV": -12.13, "lower_mark_eV": -12.4, "upper_mark_eV": -11.4}, "Bi 6s": {"electrons_per_atom": 1.7, "centre_eV": -8.64, "lower_mark_eV": -11.1, "upper_mark_eV": -1.0}, "Bi 6p": {"electrons_per_atom": 1.3, "centre_eV": -4.56, "lower_mark_eV": -6.1, "upper_mark_eV": -2.0}, "W 5d": {"electrons_per_atom": 3.0, "centre_eV": -5.15, "lower_mark_eV": -5.9, "upper_mark_eV": -4.1}, "O 2p": {"electrons_per_atom": 5.1, "centre_eV": -3.1, "lower_mark_eV": -5.4, "upper_mark_eV": -1.7}}, "shares_within_0.3_eV_of_the_valence_band_top_percent": {"O 2p": 66, "Bi 6s": 18, "Bi 6p": 9, "W 5d": 1, "Ba 5d": 1, "the rest": 5}, "shares_within_0.3_eV_of_the_conduction_band_bottom_percent": {"W 5d": 46, "O 2p": 19, "Bi 6p": 15, "Ba 5d": 11, "the rest": 9}, "shares_of_the_highest_filled_state_percent": {"O 2p": 68, "Bi 6s": 19, "Bi 6p": 9, "Ba 5d": 2, "the rest": 4}, "shares_of_the_lowest_empty_state_percent": {"W 5d": 38, "Bi 6p": 27, "O 2p": 16, "Ba 5d": 2, "the rest": 17}}, "structure": {"cell": {"a": 6.215, "c": 14.686}, "sites": [["Ba", "2a", 0, 0, 0.25], ["Ba", "4d", "1/3", "2/3", 0.0828], ["Bi", "4d", "1/3", "2/3", 0.3339], ["W", "2b", 0, 0, 0], ["O", "6f", 0.4427, 0, 0.25], ["O", "12g", 0.0646, 0.28, 0.9244]], "relaxed_in": "r²SCAN", "starting_structure": "a calculated one from the Open Quantum Materials Database"}, "ground_state": {"method": "r²SCAN", "program": "our DFT code", "energy_above_hull_meV_per_atom": 33, "magnetic_order": "none"}, "notes_on_the_results": {"notes": ["The highest energy at which Ba 5p holds most of the states is −11.89 eV, and the next band begins 0.45 eV above that.", "The remaining notes are on the crystal's structure and ground state.", "Without spin–orbit coupling, a wide gap in r²SCAN of an oxide of Bi is typically within about 10% of the measured edge of absorption."]}, "run_times": {"this_property": ["Our DFT code, r²SCAN single point with density of states, 2 runs (30 atoms, 75 k-points, 484-point k-mesh for the density of states): 41 to 55 s each on 16 vCPUs.", "Of these, the runs added for the analysis of the shells (methods run: r²SCAN) used 15 vCPU-minutes.", "Of these, the runs added for the analysis of the band edges (methods run: r²SCAN) used 11 vCPU-minutes.", "A calculation may also rest on runs that weren't added for it."]}}